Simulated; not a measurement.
{"formula": "K2USb2Se6", "space_group": "C2/m", "property": "electric field gradients and quadrupole couplings", "method": {"name": "r²SCAN+rVV10", "program": "dft", "known_error": "In our tests on 74 crystals, none a known magnet or with a U, 83 quadrupole couplings lay typically 10% from the measured ones, but small ones can be far off, and in four salts with nearly degenerate d orbitals Fe's Mössbauer splittings were mostly 1.6 to 3 times too large."}, "notes": ["The gradients are for atoms at rest. Vzz is the tensor's principal value of largest size. A coupling is the size of eQVzz/h, for the isotope's tabulated quadrupole moment Q (Stone, IAEA, INDC(NDS)-0833, 2021). A site's number counts its element's sites in the structure's order.", "Spin–orbit coupling is left out, which can move the gradients at and beside U and Sb. In our tests it moved some heavy elements' by next to nothing, and Bi's in Bi₂Se₃ by over half.", "The remaining notes are on the crystal's structure and ground state.", "A partly filled 5f shell has several states in r²SCAN, and a calculation can end in one that is up to 0.1 eV per atom above the lowest, with another gap and another ranking of the magnetic orders.", "The ground state's moments on uranium are the spins alone, without the orbital moments that spin–orbit coupling brings. The real moments on uranium, and their order, may be quite different, or they may vanish.", "r²SCAN puts the filled 5f levels of uranium too high and the empty ones too low, so the real gap may be much wider than r²SCAN's.", "r²SCAN+rVV10 can choose the wrong magnetic order, or give one to a crystal that really has none."], "caution": "The crystal's structure or ground state is in some doubt; see the notes after the results.", "values": {"sites": {"K": {"Vzz_1e21_V_per_m2": -1.34, "asymmetry": 0.34, "isotope": "39K", "quadrupole_coupling_size_MHz": 1.95, "highest_NQR_line_MHz": 0.992}, "U": {"Vzz_1e21_V_per_m2": null}, "Sb": {"Vzz_1e21_V_per_m2": -3.4, "asymmetry": 0.5, "Vzz_axis": "at 40° to its shortest bond (to Se)", "isotope": "121Sb", "quadrupole_coupling_size_MHz": 44.6, "highest_NQR_line_MHz": 12.8}, "Se1": {"Vzz_1e21_V_per_m2": -14.6, "asymmetry": 0.2}, "Se2": {"Vzz_1e21_V_per_m2": -17.4, "asymmetry": 0.16}}}, "structure": {"cell": {"a": 7.205, "b": 12.511, "c": 8.058, "beta": 107.92}, "sites": [["K", "4g", 0, 0.1682, 0], ["U", "2c", 0, 0, 0.5], ["Sb", "4h", 0, 0.3299, 0.5], ["Se", "4i", 0.2564, 0, 0.2966], ["Se", "8j", 0.2354, 0.1661, 0.705]], "relaxed_in": "r²SCAN+rVV10", "starting_structure": "a calculated one from the Alexandria database"}, "ground_state": {"method": "r²SCAN+rVV10", "program": "dft", "energy_above_hull_meV_per_atom": 10, "magnetic_order": "antiferromagnetic"}, "notes_on_the_results": {"notes": ["In 10²¹ V/m², Vzz comes out as +8.02 (asymmetry 0.31) at U. That isn't given as a value, since the f shell may be partly filled, and this calculation can't be relied on for which of its orbitals are filled.", "By Löwdin's projections, Sb's p orbital along the axis of Vzz holds 0.81 electrons, and the two across it 0.77 each on average. These counts move charge from anions to cations, so they compare only between sites with like neighbours, and to about 0.03 electron. In our tests an imbalance of under 0.2 electron followed the gradient poorly.", "The gradients are those of the magnetic state, whose order, uneven filling of the orbitals or slight distortion can give a site a gradient or an asymmetry that the structure's symmetry forbids. Where it makes a site's atoms differ, the largest is given. Vzz runs from −17.4 to −16.0 at Se2. An NQR line leaves out the hyperfine field of that order, which would split it.", "The remaining notes are on the crystal's structure and ground state.", "The spins lie 7.2 Å or more apart and hardly couple, so they would be paramagnetic at all but the lowest temperatures.", "In its magnetic order, a distortion shifts atoms by up to 0.02 Å, which is averaged out in the structure that is given.", "The ground state's band edges weren't searched for again with spin–orbit coupling, so its gap with that may be too wide."]}, "run_times": {"this_property": ["r²SCAN+rVV10 single point with electric field gradients (22 atoms, 72 k-points, spin-polarised): 10 min on 16 vCPUs (Intel Xeon).", "r²SCAN+rVV10 single point (22 atoms, 72 k-points, spin-polarised): 11 min on 16 vCPUs (Intel Xeon).", "Together these used 5.8 vCPU-hours."]}}